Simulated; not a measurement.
{"formula": "Cr3Al", "space_group": "Pm-3n", "property": "optical response and colour of a metal", "method": {"name": "r²SCAN", "program": "dft", "known_error": "In our tests on 21 metals, its reflectance near 633 nm missed the measured one by 4 percentage points in the median, but by 19 to 28 in copper, TiN and AuAl₂, and in an earlier test by 38 in VN."}, "notes": ["The spectrum is that of independent particles, without local fields or spin–orbit coupling. The free electrons' damping isn't calculated, but taken as 0.1 eV. The transitions between bands are smeared by 0.1 eV, and their lifetimes, which would smooth peaks and dips, are left out.", "A reflectance is a flat surface's at normal incidence, and the colour is that of its mirror reflection in daylight. They and ε are means over polarisations. The film is free-standing and has that mean ε, and the sunlight is AM1.5G. The sphere is far smaller than the wavelength, and a value for a range is a mean over photon energy.", "These are the figures of the magnetic order that is given, and can change much with that order. The plasma energy and colour can be far off if the moments are false. Its magnetic order, with its orbitals, has less symmetry than the structure, and so adds to any difference between polarisations. Domains, or warmth, would average that part out.", "The lowest plasmon is taken as the first energy at which ε₁ rises through zero with an ε₂ under 2, or under 5 if that zero is sharp. The strongest peak of energy loss can lie far higher. Over 8 eV ε₁ often grazes zero, so the plasmon can be many eV wide, and another zero could have counted. Its energy hasn't been tested against measurement.", "The remaining notes are on the crystal's structure and ground state.", "r²SCAN puts the magnetic metals Cr, Fe and Co too low in energy beside many of their compounds, so one that has been made can seem unstable, most of all where that element is among its competing phases.", "r²SCAN can give a metal moments that are too large, or that the real one lacks, and can choose the wrong order.", "r²SCAN's large moments on Cr made several metals' volumes over 5% too large in our tests."], "caution": "The crystal's structure or ground state is in some doubt; see the notes after the results.", "values": {"unscreened_plasma_energy_of_free_electrons_eV": 1.77, "polarisation_of_plasmon_and_onset": "in the direction in which the crystal conducts best", "lowest_plasmon_eV": 17.59, "interband_onset_eV": null, "reflectance_percent": {"450 nm": 49, "550 nm": 49, "633 nm": 48, "650 nm": 48}, "permittivity_at_633_nm": {"ε1": 11, "ε2": 19}, "interband_ε2": {"0.5 eV": 46, "0.75 eV": 34, "1 eV": 20, "1.25 eV": 16, "1.5 eV": 19, "2 eV": 19, "3 eV": 19, "5 eV": 9.7}, "colour_CIELAB": {"L*": 75, "a*": -2, "b*": -1, "C*": 2}, "sunlight_absorbed_by_an_opaque_piece_percent": 51, "daylight_through_a_10_nm_film_percent": 22, "width_of_hyperbolic_range_eV": null, "absorption_of_a_small_sphere_in_water_um2_per_um3": {"400 to 700 nm": 10, "700 to 1350 nm": 4.5}, "mean_interband_ε2_from_800_to_2500_nm": 25}, "structure": {"cell": {"a": 4.88}, "sites": [["Cr", "6c", 0.25, 0, 0.5], ["Al", "2a", 0, 0, 0]], "relaxed_in": "r²SCAN", "starting_structure": "a calculated one from the Alexandria database"}, "ground_state": {"method": "r²SCAN", "program": "dft", "energy_above_hull_meV_per_atom": 141, "magnetic_order": "antiferromagnetic"}, "notes_on_the_results": {"notes": ["The free electrons' plasma energy is 1.77 eV (1.9 at 40° from a, 1.9 at 36° from b and 1.5 at 55° from a). The plasmon is given for light polarised in the direction in which the crystal conducts best. That polarisation's ε₁ first rises through zero at 0.19 eV, but with an ε₂ of 60 that is too damped to count as a plasmon. The lowest zero that is sharp, or has little loss, is the plasmon at 17.59 eV.", "Up to 8 eV, the mean ε₂ of the transitions between bands has local peaks of 47 at 0.5 eV, 21 at 2.4 eV and 5.2 at 7.2 eV. For light polarised in the direction in which the crystal conducts best, the ε₂ of the transitions between bands is already over 1 at 0.3 eV, the lowest energy that is looked at, so no onset is given. A clear window, in which it stays under 1 just above the plasmon, is looked for only where the plasmon lies under 5 eV.", "At 633 nm, depending on the polarisation, the reflectance runs from 45 to 49%, a contrast of 4 points.", "The absorption of a small sphere of it in water has no strong, clear peak between 0.5 and 5 eV, but rises to 55 μm² per μm³ by 5 eV. The sphere's plasmon needs ε₁ near −3.5 and a small ε₂.", "From 3.59 eV to 3.92 eV, ε₁ is negative for one polarisation and positive for another, and that is the widest of several such stretches. But to count as hyperbolic it has to be larger in size than ε₂ in both, and no such range is 0.05 eV wide. Within that stretch it comes nearest at 3.64 eV, where ε is −0.81 + 17i at 35° from a and 1.0 + 18i at 55° from a.", "The order of its spins splits polarisations that the structure makes alike, so its contrast between polarisations and any hyperbolic range may owe something to that order, and aren't given as values.", "The remaining notes are on the crystal's structure and ground state.", "In its magnetic order, a distortion strains the crystal by up to 0.6% and shifts atoms by up to 0.09 Å, which is averaged out in the structure that is given."]}, "run_times": {"this_property": ["r²SCAN single point with independent-particle optics (8 atoms, 686 k-points, 113 bands, k·p interpolation between the k-points, spin-polarised): 3.0 min on 4 vCPUs (AMD EPYC)."]}}